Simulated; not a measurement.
{"formula": "CdZn7Se8", "space_group": "F-43m", "property": "barrier to an ion's migration", "of": {"ion": "Zn", "charge": 2, "mechanism": "interstitial", "path": "the easiest"}, "method": {"name": "HSE06 in a supercell, on paths from nudged elastic bands in the learned potential PET-MAD", "program": "The DFT code, with UPET 0.3.1 and ASE 3.30 for the paths", "known_error": "In our tests on 21 barriers of charged defects in insulators, nearly all of them vacancies, HSE06 missed the measured one by 0.16 eV on average and was too low in 17, where r²SCAN missed by 0.13 eV."}, "notes": ["The barrier is the least energy, above the lowest form of one isolated interstitial, at which the hops that were found join into an endless path. The energy to make the interstitial, its binding to other defects, and zero-point motion are left out.", "The supercell has 64 atoms and repeats every 11.5 Å, with the crystal's lattice held. The interstitial is made by adding Zn²⁺, against a uniform background charge, so no polaron goes with it. The lattice is r²SCAN's, and HSE06's own could give another barrier. The potential has no notion of charge, so its own energies may be those of another charge.", "The potential's own values and the hops' lengths come from structures that the learned potential PET-MAD relaxed and DFT didn't. The potential was trained on r²SCAN, and has no notion of charge.", "HSE06 samples the supercell's whole zone with one special k-point.", "Within one search, any second potential only recalculates the energies, with no atom moved, and its figures aren't given here.", "The search follows a limited number of forms and hops, and can miss a lower path.", "Fixed settings of the search for hops, unless a run says otherwise: BFGS relaxes the defect's forms to 0.015 eV/Å or for 150 steps, whichever comes first. A band starts with 5 to 9 images between its ends, and has springs of 1 eV/Å² and the improved tangent. FIRE moves it to 0.3 eV/Å or for 25 steps, and then, with its top image climbing and looser limits for the others, to 0.04 eV/Å or for 80 steps. A band that passes a resting place is split there. A top image that hasn't settled is then moved on its own, by BFGS. A hop is given up if its ends relax to other places, if over 0.12 eV/Å is left on its top image, or if an atom jumps over 2.2 Å between images. In a larger cell BFGS relaxes each form and saddle to 0.01 eV/Å or for 110 steps, with a saddle kept from moving along its band. Any band still running 120 minutes into the search is stopped, and so is any relaxation at 180 minutes.", "Fixed settings of DFT's correction of a hop: it takes up to 10 quasi-Newton steps, which start from the potential's force constants and move no atom over 0.2 Å. They end once the next is predicted to change the energy by under 0.02 eV, or 0.06 after the last that is allowed, and that change is added. A saddle whose first forces reach 0.15 eV/Å (rms) is also tested by a step off it, if any step is left. HSE06 takes its own such steps after the semilocal functional's, from that one's geometry and force constants wherever it has settled the cell.", "The remaining notes are on the crystal's structure and ground state.", "The gap in r²SCAN is typically 20 to 30% too narrow, by our tests."], "caution": "Some of these results are doubtful; see the notes after them.", "structure": {"cell": {"a": 11.452}, "sites": [["Cd", "4a", 0, 0, 0], ["Zn", "4b", 0.5, 0.5, 0.5], ["Zn", "24g", 0.0007, 0.25, 0.25], ["Se", "16e", 0.3749, 0.3749, 0.3749], ["Se", "16e", 0.8692, 0.8692, 0.8692]], "relaxed_in": "r²SCAN", "starting_structure": "an ordered model of a disordered alloy, made by putting other elements into a structure from the Materials Project or the Crystallography Open Database and relaxing it with the learned potential PET-OMat"}, "values": {"barrier_eV": 0.75, "path_crosses_the_crystal": "in all three directions", "hops_calculated_in_DFT": [{"between": "form A and form D", "length_Å": 2.41, "direction": "along ⟨111⟩", "saddle_above_the_lowest_form_eV": 0.69}, {"between": "form B and form D", "length_Å": 2.51, "direction": "along ⟨111⟩", "saddle_above_the_lowest_form_eV": 0.75}], "energy_above_the_lowest_form_eV": {"form A": 0.0, "form B": 0.18, "form C": 0.24, "form D": 0.69}, "neighbours_of_the_moving_ion": {"at_the_limiting_saddle": "3 Se at 2.53 to 2.58 Å and 4 Zn at 2.64 to 3.01 Å", "nearest_other_atom_there": "Se at 3.02 Å", "nearest_Se_there_had_they_not_moved": "2.55 to 2.64 Å"}, "by_the_learned_potential_alone": {"barrier_without_size_correction_eV": null, "energies_along_the_limiting_hop_without_size_correction_eV": [0.17, 0.34, 0.54, 0.67, 0.72, 0.66, 0.59], "limiting_hop_bows_by_Å": 0.0}}, "ground_state": {"method": "r²SCAN", "program": "dft", "energy_above_hull_meV_per_atom": 12, "magnetic_order": "none"}, "notes_on_the_results": {"notes": ["As the potential relaxes it in this supercell, without DFT, the interstitial can rest in several forms. Form A is at (0.25, 0.25, 0.75), with 4 Se at 2.42 Å and 6 Zn at 3.01 Å. Form B, which is 0.17 eV higher, is at (0.00, 0.00, 0.25), with 4 Se at 2.49 Å and 1 Cd at 3.04 Å. Form C, which is 0.23 eV higher, is at (0.25, 0.75, 0.75), with 4 Se at 2.48 Å and 6 Zn at 2.99 Å. Form D, which is 0.59 eV higher, is at (0.63, 0.13, 0.13), with 6 Se at 2.74 to 2.93 Å and 4 Zn at 2.65 Å.", "For the lowest interstitial and 1 of the other forms, DFT's energy is that of a structure which the potential relaxed and DFT didn't, since DFT's forces on it were already small.", "The barrier isn't corrected for the strain between the defect and its periodic copies, which is often worth 0.1 eV. The potential's correction, from a cell of 256 atoms (19.8 Å), wasn't applied, since its energies, on structures that it relaxed and DFT didn't, shift there against each other by up to 0.18 eV, which is more than strain would explain, so the cell's size may matter more than usual.", "For comparison, r²SCAN by the DFT code puts the limiting saddle 0.74 eV above the same form of the interstitial, in the same supercell, where HSE06 has 0.75. The semilocal functional's forces were already small for the interstitial, which it left as the potential had relaxed it.", "On the interstitial as the potential had relaxed it, HSE06 found forces of 0.05 eV/Å (rms), so small that the gain from relaxing was only estimated. On the saddle as r²SCAN had relaxed it, HSE06 found forces of 0.04 eV/Å (rms), so small that the gain from relaxing was only estimated.", "The potential's own barrier has no value, since the interstitial's forms shift against each other by 0.18 eV between supercells of 64 and 256 atoms. Taken as they stand, its energies give 0.72 eV in this supercell."]}, "run_times": {"this_property": ["HSE06 single point, 7 runs: from 23 s (16 atoms, 16 k-points) to 1.8 min (65 atoms, 1 k-point, charged cell) on 16 vCPUs (AMD EPYC), summing to 9.5 min.", "r²SCAN single point, 14 runs: from 8 s (16 atoms, 16 k-points) to 43 s (65 atoms, 1 k-point, charged cell) on 4 vCPUs (AMD EPYC), summing to 7.6 min.", "The learned potential PET-MAD, relaxations and nudged elastic bands for an interstitial's hops (65 atoms, at least 4 paths, minima and saddles relaxed again with 257 atoms): 4.0 min on 16 vCPUs (AMD EPYC).", "The learned potential PET-MAD, finite-difference Hessian to precondition DFT's steps, 6 runs (65 atoms): 34 to 42 s each on 4 vCPUs (Intel Xeon), summing to 3.7 min.", "Together these used 4.4 vCPU-hours."]}}